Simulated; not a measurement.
{"formula": "SrPb2CrF8", "space_group": "P-1", "property": "effective masses", "method": {"name": "r²SCAN+U without spin–orbit coupling or phonons, as the bare bands' conductivity masses, averaged over each edge's carriers at 300 K", "program": "The DFT code and BoltzTraP2 26.3.1"}, "notes": ["A carrier's mass is the harmonic mean over directions.", "The distance to the next band is the least at one k-point, among the states within 0.1 eV of the edge.", "A density-of-states mass is that of one band with both spins which would hold as many carriers.", "Spin–orbit coupling on its heavy atoms can change the masses markedly.", "The moments are held in their order, which a real crystal may have lost at 300 K. Another order, even of nearly the same energy, can halve or double a heavy mass.", "Values are capped at 50 mₑ. A heavier mass is only rough, and the interpolation's noise can make it far too light.", "These masses can depend strongly on the U, and with the same U two codes differed by a quarter in one of our tests. Real carriers in such a crystal may hop as small polarons, which are left out.", "Coordinates of k are in the reciprocal axes of the conventional cell.", "The remaining notes are on the crystal's structure and ground state.", "In our tests on five chlorides and bromides, the gap in r²SCAN with a U was up to 1.5 eV too narrow. We have tested no fluoride, whose gap may be several eV too narrow.", "With spin–orbit coupling a gap in r²SCAN+U is usually too narrow, so it needn't be nearer the real one than the gap without.", "r²SCAN+U can choose the wrong magnetic order, or give one to a crystal that really has none."], "caution": "Some of these results are doubtful; see the notes after them.", "structure": {"cell": {"a": 4.203, "b": 5.763, "c": 8.09, "alpha": 84.47, "beta": 86.52, "gamma": 86.14}, "sites": [["Sr", "1a", 0, 0, 0], ["Pb", "2i", 0.4776, 0.4811, 0.2555], ["Cr", "1b", 0, 0, 0.5], ["F", "2i", 0.0366, 0.323, 0.7777], ["F", "2i", 0.0216, 0.1627, 0.2741], ["F", "2i", 0.3801, 0.7857, 0.4564], ["F", "2i", 0.5007, 0.7502, 0.9985]], "relaxed_in": "r²SCAN+U (U = 1 eV on Cr)", "starting_structure": "a calculated one from the Alexandria database"}, "values": {"electron_mass_mₑ": 0.84, "electron_masses_by_direction_mₑ": {"at 22° from [1−10]": 0.73, "at 15° from [101]": 0.8, "at 29° from [110]": 1.1}, "electron_density_of_states_mass_mₑ": 0.65, "effective_density_of_conduction_states_at_300_K_per_cm3": 1.3e+19, "conduction_bottom_at": "zone-boundary point k = (0, 0.5, 0)", "distance_to_the_next_conduction_band_of_its_spin_eV": 0.52, "distance_to_the_conduction_bottom_of_the_other_spin_eV": 0.04, "hole_mass_mₑ": 9.3, "hole_masses_by_direction_mₑ": {"along a": 3.2, "at 4° from the normal to the ac plane": "over 50", "normal to the ab plane": "over 50"}, "hole_density_of_states_mass_mₑ": 7.1, "effective_density_of_valence_states_at_300_K_per_cm3": 4.8e+20, "valence_top_at": "zone-boundary point k = (0, 0, 0.5)", "distance_to_the_next_valence_band_of_its_spin_eV": 0.27, "distance_to_the_valence_top_of_the_other_spin_eV": 2.15}, "ground_state": {"method": "r²SCAN+U", "program": "dft", "energy_above_hull_meV_per_atom": 62, "magnetic_order": "ferromagnetic", "kind_of_order_is_decided_in_this_method": false}, "notes_on_the_results": {"notes": ["Holes, whose edge lies at the zone-boundary point k = (0, 0, 0.5): 3.22 mₑ along a, 96 at 4° from the normal to the ac plane and 410 normal to the ab plane, with a harmonic mean of 9.28. Their density-of-states mass, that of one band with both spins which would hold as many carriers as all their valleys do, is 7.11 mₑ. At the edge's own wavevector, the next band of its spin lies 0.38 eV lower. Among the states within 0.1 eV of the edge, that vertical distance falls to about 0.27 eV. The other spin's edge lies about 2.15 eV lower.", "The remaining notes are on the crystal's structure and ground state.", "The magnetic order is undecided, since the lowest states are too close to rank with confidence."], "on_the_method": {"known_error": "We have no test on magnets or on bands as narrow as its holes', whose masses depend strongly on the functional and the U, and whose real carriers often hop as small polarons."}}, "run_times": {"this_property": ["r²SCAN+U single point with band energies, 5 runs (12 atoms, 224 k-points, spin-polarised): from 19 s (bands at 288 k-points) to 36 s (bands at 320 k-points) on 16 vCPUs, summing to 2.5 min.", "BoltzTraP2, band interpolation and Boltzmann transport (12 atoms, 6 bands, 666 irreducible k-points): 10 s on 4 vCPUs (AMD EPYC).", "Together these used 41 vCPU-minutes."]}}